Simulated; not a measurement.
{"molecule": "GaHI", "what": "The cross section and rate for the ionisation of hydridoiodogallium by electrons, with its polarisability, in the gas", "formula": "HGaI", "about": "Each species is calculated as one molecule in vacuum, in its lowest form found. Molecules are chosen to fill series, and some have never been made.", "series": ["The ions of MHI, in the gas", "The ions of GaIX, in the gas", "The ions of GaHX, in the gas", "The ions of GaHₙI, in the gas", "The ions of GaH₂₋ₙIₙ, in the gas", "The ions of GaHIₙ, in the gas"], "method": {"structure": "The lowest form found of the neutral, a doublet, from starts that the learned potential OrbMol-v2 proposed. It was relaxed in ωB97X-D3(BJ), in PySCF.", "cross_section": "The binary-encounter-Bethe (BEB) model of Kim and Rudd (Phys. Rev. A 50, 3954), a formula with no fitted constant, on the binding and kinetic energies of Hartree–Fock orbitals from PySCF 2.15.1. Those are in def2-TZVP. The level with the largest share (95%) of the orbital that ωB97X-D3(BJ)'s ion lacks is moved to ωB97M-V's vertical ionisation energy, as is any that lies above that, and the others keep Hartree–Fock's energies, which are often too deep. The rates depend strongly on those levels, so they're rougher than the peak. It's the total over all the ions that a collision gives, but leaves out excitation followed by autoionisation. Orbitals of like energies are listed together. Atoms beyond Ne have that basis uncontracted, and SBKJC core potentials, after Huo and Kim (Chem. Phys. Lett. 319, 576). Ionisation from those cores is left out.", "on_G₀W₀'s_levels": "The same sum, on ωB97X-D3(BJ)'s orbitals in that basis, with their binding energies from PySCF's G₀W₀ (density-fitted, by analytic continuation), and with no level moved. Each estimates a band of the photoelectron spectrum, without spin–orbit coupling, though beyond about 20 eV a real band often breaks up into satellites. Levels that DFT puts deeper than 40 eV only keep DFT's energies, and are marked so. A level's make-up is Löwdin's, in the free atoms' orbitals. Each spin has levels of its own, which only roughly stand for the ion's multiplets.", "dipole_and_polarisability": "ωB97M-V without its VV10 term, in PySCF, with all electrons in x2c-TZVPPall and diffuse functions. The polarisability is the electronic part alone, from the dipole in small static fields."}, "checks_against_measurements": ["On 13 measured peak cross sections of main-group molecules (etchants, CO2 and halides of Si, Ga, Ge and Sn), BEB on Hartree–Fock's levels is off by a mean of 1.54 Å² (20.6%), and it misses the limits that were set beforehand (20% in values, 50% in their differences, and 85% of those with the right sign). Its mean signed error is -9.8%, and its largest is 3.71 Å². Its differences between related molecules are 38% off, and 10 of the 11 that are clearly not zero have the right sign. On those 13, BEB on G₀W₀'s levels is off by 22.7%, and misses the limits too. On 7 more (alcohols, oxides of nitrogen and C2H2), which are too few to judge, the two are off by 12.5% and 20.6%, or 16.1% and 19.5% with a rough value for SiMe4.", "The rates, and the cross sections away from the peak, aren't checked.", "On 240 measured photoelectron bands up to 20 eV, of 50 small closed-shell molecules with no metal (matched in order), G₀W₀ is off by a mean of 0.24 eV (1.6%) and at most 1.0 eV, which passes the limit of 3% that was set beforehand. On 58 measured first bands of closed shells, many with heavy atoms, G₀W₀ is off by a mean of 0.15 eV (1.3%) and at most 0.5 eV, which passes the limit of 3% that was set beforehand. Radicals' aren't checked.", "On 16 measured polarisabilities (of hydrides, halides, three metallocenes and OsO4), ωB97M-V is off by a mean of 0.31 Å³ (3.6%), which passes the limit of 6% that was set beforehand, as do its trends. It had no case like this one, so this counts as unchecked."], "vertical_ionisation_energy_eV": {"ωB97M-V": 8.15, "PBE0-D3(BJ)": 8.13, "r²SCAN-D4": 8.22, "B2GP-PLYP-D3(BJ)": 8.06, "CCSD(T)": 8.03}, "Hartree–Fock_orbitals_[binding_eV,kinetic_eV,electrons]": [[8.6, 18.8, 1, "moved to the ionisation energy"], [10.2, 13.3, 2], [10.4, 13.5, 2], [11.1, 17.9, 1], [12.1, 17.6, 1], [14.8, 16.9, 1], [16.1, 17.3, 1], [24.1, 12.8, 2], [32.9, 352.0, 10], [124.1, 166.8, 6], [180.1, 88.6, 2]], "BEB_cross_section_Å²": {"10 eV": 0.277, "12 eV": 1.28, "15 eV": 3.02, "20 eV": 5.33, "30 eV": 7.76, "50 eV": 9.07, "70 eV": 8.95, "100 eV": 8.24, "200 eV": 6.16, "500 eV": 3.59, "1000 eV": 2.21}, "its_peak": {"eV": 56, "Å²": 9.11}, "BEB_rate_coefficient_for_Maxwellian_electrons_m³_per_s": {"kT = 2 eV": {"value": 6.1e-16, "with_the_methods'_highest_and_lowest_ionisation_energies": [6e-16, 6.4e-16]}, "kT = 3 eV": {"value": 4e-15, "with_the_methods'_highest_and_lowest_ionisation_energies": [3.9e-15, 4.1e-15]}, "kT = 5 eV": {"value": 2.1e-14, "with_the_methods'_highest_and_lowest_ionisation_energies": [2e-14, 2.1e-14]}, "kT = 10 eV": {"value": 8.5e-14, "with_the_methods'_highest_and_lowest_ionisation_energies": [8.4e-14, 8.5e-14]}}, "on_G₀W₀'s_levels": {"G₀W₀_levels_[binding_eV,kinetic_eV,electrons,make-up]": [[8.2, 20.6, 1, "37% Ga 4p, 26% I 5p"], [9.9, 13.9, 2, "93% I 5p"], [10.1, 14.1, 2, "90% I 5p"], [10.9, 19.2, 1, "52% I 5p, 22% Ga 4p"], [11.6, 19.2, 1, "49% I 5p, 24% H 1s"], [14.2, 18.5, 1, "47% Ga 4s, 25% H 1s"], [15.0, 18.9, 1, "51% Ga 4s, 26% H 1s"], [21.0, 18.8, 2, "83% I 5s"], [27.0, 352.6, 10, "99% Ga 3d"], [106.1, 165.7, 6, "100% Ga 3p", "DFT's"], [156.9, 87.9, 2, "100% Ga 3s", "DFT's"]], "BEB_cross_section_Å²": {"10 eV": 0.265, "12 eV": 1.42, "15 eV": 3.23, "20 eV": 5.61, "30 eV": 8.19, "50 eV": 9.6, "70 eV": 9.48, "100 eV": 8.75, "200 eV": 6.6, "500 eV": 3.88, "1000 eV": 2.4}, "its_peak": {"eV": 56, "Å²": 9.64}, "BEB_rate_coefficient_for_Maxwellian_electrons_m³_per_s": {"kT = 2 eV": 6.6e-16, "kT = 3 eV": 4.3e-15, "kT = 5 eV": 2.2e-14, "kT = 10 eV": 9e-14}, "agreement": "Its first level, at 8.21 eV, is within 1% of ωB97M-V's vertical ionisation energy without its spin–orbit shift. Its peak is 6% above that on Hartree–Fock's levels, and its rate at kT = 3 eV is 7% above theirs."}, "in_ωB97M-V": {"dipole_moment_D": 1.69, "mean_polarisability_Å³": 10.8}, "atoms_in_ωB97X-D3(BJ)_Å": "Ga 0.000 0.000 0.000; H -1.492 -0.400 0.397; I 1.234 -1.546 -1.507", "run_times": ["ωB97X-D3(BJ) relaxations of a neutral species, with its vibrations, and its single points in four functionals and with spin–orbit coupling, and its ions at that structure, its Hartree–Fock orbitals and its dipole in small fields, in PySCF (3 atoms): 193 s on 4 vCPUs (AMD EPYC).", "ωB97X-D3(BJ) single points of a neutral and its cation, with the neutral's Hartree–Fock orbitals and G0W0 levels, in PySCF (3 atoms): 58 s on 4 vCPUs (AMD EPYC)."]}